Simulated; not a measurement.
{"guest": "Sn", "face": "NiAl(100)", "about": "Sn in place of Al, from the face inwards. That bears on whether it gathers at the face of a growing film of NiAl, or is buried in it. The face was cut from the crystal with a = 2.88 Å, with Al outermost.", "method": "Plane-wave PAW DFT in VASP 6.6.1, with its usual datasets at 450 eV. rev-vdW-DF2 made the structures, from the proposals of the learned potential PET-MAD. RPBE, BEEF-vdW and r²SCAN+rVV10 are single points on those, with all lengths scaled to each one's own lattice. The face is an ideal one, in a small cell with no other defect, and energies are electronic unless they say otherwise. The slab is Al40Ni32, 11.5 Å thick with its lowest 24 atoms held, in a cell of 0.66 nm² by 25 Å. Its k-mesh is 3×3 for structures and 4×4 shifted for energies, which are extrapolated from a Gaussian smearing of 0.2 eV, and have a dipole correction. The slab's runs have no spin, and each state was tested for a magnet from one start in rev-vdW-DF2. Against rev-vdW-DF2's, lengths are +1.3% in RPBE, +0.7% in BEEF-vdW, -0.7% in r²SCAN+rVV10. The guest is counted from solid α-Sn, and the atom that it replaces from solid Al, which needn't be in equilibrium with this compound.", "search": "One Al atom was replaced in each of 3 of its planes. At each site, PET-MAD relaxed 32 starts up to 1.5 Å off the site, and DFT the lowest one or two that stayed within 2.4 Å of it and left the other atoms on theirs. Any structure in which whole planes of the film had slid was set aside, even if lower, since these values are for the unfaulted film. The guest may be lower between the atoms, on top of the face, or where a neighbour has filled the site, none of which is sought here, and nor is any barrier.", "known_errors": ["Our check against measurements, mostly quoted ones, had only lone atoms in pure metals, with no halogen and only two on a lattice site. It added the interstitials' zero-point energies. For the deepest H's energy against the enthalpy of solution in the bulk, in 14 cases (H), rev-vdW-DF2 was off by a mean 0.11 eV (24% of their mean size), and by 21% in the changes between them, which met our mark. The first figure is 42% in RPBE, 52% in BEEF-vdW and 23% in r²SCAN+rVV10. For the face's state against the deepest, beside the enthalpy of segregation, in 15 cases (C, S, Si and H), rev-vdW-DF2 was off by a mean 0.29 eV (23% of their mean size), and by 56% in the changes between them, which missed our mark. The first figure is 25% in RPBE, 25% in BEEF-vdW and 30% in r²SCAN+rVV10. Those on a lattice site were off by 0.70 eV (50%) and 0.75 eV (79%), against measurements that we had marked beforehand as weak.", "In random samples, the differences between a case's states and tops moved by a mean 0.01 eV (1% of their mean size) and at most 0.10 eV, in 174 cases, with two more k-points each way in rev-vdW-DF2. Lone atoms' formation energies then moved by a mean 0.01 eV (1% of their mean size) and at most 0.14 eV, in 171 cases. The Bader charges' grid wasn't tested.", "Our DFT code, a second code with its own datasets, differed on the energies between states and tops by a mean 0.02 eV (1% of their mean size) and at most 0.14 eV, in 122 cases, and in r²SCAN+rVV10 by a mean 0.02 eV (1% of their mean size) and at most 0.15 eV, in 122 cases. It didn't repeat the formation energies.", "On lattice sites, a larger slab moved those differences in rev-vdW-DF2 by a mean 0.11 eV (13% of their mean size) and at most 0.53 eV, in 18 cases, and the formation energies by a mean 0.09 eV (5% of their mean size) and at most 0.59 eV, in 20 cases.", "Between the atoms, a larger slab moved those differences in rev-vdW-DF2 by a mean 0.08 eV (4% of their mean size) and at most 0.37 eV, in 9 cases, and the formation energies by a mean 0.05 eV (4% of their mean size) and at most 0.20 eV, in 9 cases.", "With three times the starts, on the same potential, 1 of 119 states and 1 of 15 tops were new or over 0.05 eV lower."], "sites": [{"site_under_the_outermost_atoms_Å": 0.0, "the_guest_lies": "in the site", "formation_energy_eV": {"rev-vdW-DF2": -0.19, "RPBE": -0.2, "BEEF-vdW": -0.27, "r²SCAN+rVV10": -0.08, "range": "0.19 eV, 103% of their mean size", "signs": "agree"}, "energy_over_that_at_5.7_Å_eV": {"rev-vdW-DF2": -1.88, "RPBE": -1.95, "BEEF-vdW": -2.03, "r²SCAN+rVV10": -1.88, "range": "0.15 eV, 8% of their mean size", "signs": "agree"}, "in_rev-vdW-DF2": {"move_off_the_site_Å": 0.7, "height_over_the_clean_face's_outermost_atoms_Å": 0.7, "nearest_neighbours_Å": {"Ni": [2.87, 2.87, 2.88, 2.88], "Al": [2.99, 3.0, 3.0, 3.0]}, "bader_charge_e": -0.01, "largest_move_of_a_film_atom_Å": 0.04, "it_and_its_neighbours_Å": "Sn 0.00 0.00 0.70; Ni 0.00 2.01 -1.36; Ni 2.01 0.00 -1.36; Ni -2.01 0.00 -1.36; Ni 0.00 -2.01 -1.36; Al 2.06 2.05 -0.02; Al -2.06 2.05 -0.02; Al 2.05 -2.06 -0.02; Al -2.06 -2.06 -0.02"}}, {"site_under_the_outermost_atoms_Å": 2.9, "the_guest_lies": "in the site", "formation_energy_eV": {"rev-vdW-DF2": 1.59, "RPBE": 1.64, "BEEF-vdW": 1.66, "r²SCAN+rVV10": 1.71, "range": "0.12 eV, 7% of their mean size", "signs": "agree"}, "energy_over_that_at_5.7_Å_eV": {"rev-vdW-DF2": -0.1, "RPBE": -0.11, "BEEF-vdW": -0.11, "r²SCAN+rVV10": -0.09, "range": "0.02 eV, 20% of their mean size", "signs": "agree"}, "in_rev-vdW-DF2": {"move_off_the_site_Å": 0.05, "height_over_the_clean_face's_outermost_atoms_Å": -2.8, "nearest_neighbours_Å": {"Ni": [2.59, 2.59, 2.59, 2.59, 2.61, 2.61, 2.61, 2.61], "Al": [2.92, 2.92, 2.92, 2.92, 2.93, 2.95]}, "bader_charge_e": 0.09, "largest_move_of_a_film_atom_Å": 0.14, "it_and_its_neighbours_Å": "Sn 0.00 0.00 -2.80; Ni -2.09 0.00 -4.33; Ni 0.00 2.09 -4.33; Ni 0.00 -2.09 -4.33; Ni 2.09 0.00 -4.33; Ni 2.09 0.00 -1.24; Ni 0.00 -2.09 -1.24; Ni 0.00 2.09 -1.24; Ni -2.09 0.00 -1.23; Al -2.06 2.06 -2.82; Al 2.07 -2.07 -2.82; Al -2.07 -2.07 -2.82; Al 2.07 2.07 -2.82; Al 0.00 0.00 0.12; Al 0.00 0.00 -5.76"}}, {"site_under_the_outermost_atoms_Å": 5.7, "the_guest_lies": "in the site", "formation_energy_eV": {"rev-vdW-DF2": 1.69, "RPBE": 1.75, "BEEF-vdW": 1.77, "r²SCAN+rVV10": 1.8, "range": "0.11 eV, 6% of their mean size", "signs": "agree"}, "in_rev-vdW-DF2": {"move_off_the_site_Å": 0.05, "height_over_the_clean_face's_outermost_atoms_Å": -5.68, "nearest_neighbours_Å": {"Ni": [2.57, 2.57, 2.57, 2.57, 2.57, 2.57, 2.57, 2.57], "Al": [2.92, 2.92, 2.92, 2.92, 2.93, 2.94]}, "bader_charge_e": 0.12, "largest_move_of_a_film_atom_Å": 0.13, "it_and_its_neighbours_Å": "Sn 0.00 0.00 -5.68; Ni 0.00 -2.10 -4.20; Ni -2.10 0.00 -4.20; Ni 2.10 0.00 -4.20; Ni 0.00 2.10 -4.20; Ni -2.10 0.00 -7.16; Ni 0.00 2.10 -7.16; Ni 2.10 0.00 -7.16; Ni 0.00 -2.10 -7.16; Al -2.07 2.07 -5.68; Al 2.07 -2.07 -5.68; Al -2.07 -2.07 -5.68; Al 2.07 2.07 -5.68; Al 0.00 0.00 -8.60; Al 0.00 0.00 -2.74"}}], "doubts": ["Some of these results are doubtful; see the notes after them."], "notes_on_the_results": {"doubts": ["The clean slab may be a magnet, as its test with spin gave no usable energy."]}, "run_times": ["rev-vdW-DF2 single points on a crystal at several volumes in VASP, 3 runs (1 to 2 atoms): 364 to 444 s each on 16 vCPUs (AMD EPYC).", "RPBE single points on a crystal at several volumes in VASP, 3 runs (1 to 2 atoms): 19 to 39 s each on 16 vCPUs (AMD EPYC, Intel Xeon).", "BEEF-vdW single points on a crystal at several volumes in VASP, 3 runs (1 to 2 atoms): 347 to 406 s each on 16 vCPUs (AMD EPYC, Intel Xeon).", "r²SCAN+rVV10 single points on a crystal at several volumes in VASP, 3 runs (1 to 2 atoms): 86 to 303 s each on 16 vCPUs (AMD EPYC).", "a search with the learned potential PET-MAD, 4 runs (72 atoms): 48 to 53 s each on 16 vCPUs (AMD EPYC, Intel Xeon).", "rev-vdW-DF2 relaxation of a slab in VASP, with the learned potential PET-MAD choosing the steps, 5 runs (72 atoms): 341 to 683 s each on 16 vCPUs (AMD EPYC, Intel Xeon).", "rev-vdW-DF2 single point on a slab in VASP, with Bader's charges by critic2, 4 runs (72 atoms): 369 to 730 s each on 16 vCPUs (AMD EPYC, Intel Xeon).", "RPBE, BEEF-vdW and r²SCAN+rVV10 single points on a slab in VASP, 4 runs (72 atoms): 2,121 to 2,923 s each on 16 vCPUs (AMD EPYC, Intel Xeon).", "rev-vdW-DF2 test for spin in VASP, 4 runs (72 atoms): 5,121 to 8,402 s each on 16 vCPUs (AMD EPYC, Intel Xeon)."]}